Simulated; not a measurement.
{"formula": "Nb2SiTe4", "space_group": "P-1", "property": "band gap", "method": {"name": "HSE06, without phonons or spin–orbit coupling, but for the values that name the coupling", "program": "dft", "known_error": "In our tests on 27 semiconductors to which it gave under 1 eV, HSE06 missed the measured gap by 0.2 eV on average."}, "notes": ["HSE06's band edges were sought on its k-mesh, at points where the ground state's bands lie at or near their edges, and where its own levels pointed to a narrower gap. So a place that symmetry doesn't fix is usually taken from those bands, and is only rough.", "The change that spin–orbit coupling makes to the gap is from HSE06 made self-consistent with it.", "Coordinates of k are in the reciprocal axes of the conventional cell."], "structure": {"cell": {"a": 6.359, "b": 7.52, "c": 7.925, "alpha": 74.66, "beta": 89.99, "gamma": 82.35}, "sites": [["Nb", "2i", 0.1032, 1.0003, 0.3378], ["Nb", "2i", 0.3966, -0.0004, 0.838], ["Si", "1a", 0, 0, 0], ["Si", "1f", 0.5, 0, 0.5], ["Te", "2i", 0.1829, 0.2614, 0.543], ["Te", "2i", 0.2345, 0.2619, 0.0421], ["Te", "2i", 0.2653, 0.7382, 0.6733], ["Te", "2i", 0.3176, 0.7382, 0.1748]], "relaxed_in": "r²SCAN+rVV10", "starting_structure": "a calculated one from the Materials Project"}, "values": {"band_gap_eV": 0.37, "gap_type": "indirect", "valence_top_at": "zone-boundary point k = (0, 0.5, 0)", "conduction_bottom_at": "near k = (−0.02, 0.06, 0.24)", "least_direct_gap_eV": 0.63, "least_direct_gap_at": "zone-boundary point k = (0, 0.5, 0)", "band_gap_with_spin_orbit_eV": 0.35, "least_direct_gap_with_spin_orbit_eV": 0.6}, "measured": ["Measured on Nb2SiTe4 (monoclinic layered, P21/c): band gap 0.39 eV (77 K, scanning tunnelling spectroscopy).", "Measured on Nb2SiTe4 (monoclinic layered, P21/c): band gap 0.3 eV (single crystal, 77 K, ARPES)."], "ground_state": {"method": "r²SCAN+rVV10", "program": "dft", "energy_above_hull_meV_per_atom": 0, "band_gap_eV": 0.18, "band_gap_with_spin_orbit_eV": 0.17, "magnetic_order": "none"}, "notes_on_the_results": {"notes": ["The coupling changes the ground state's gap by at most a third, and on average narrows its direct gaps by under a third of the least one, so the bands are taken not to be inverted by it."]}, "run_times": {"this_property": ["HSE06 single point with band energies, 2 runs (14 atoms, 48 k-points): 31 s (bands at 4 k-points) and 31 s (bands at 7 k-points) on 32 vCPUs (AMD EPYC).", "HSE06 single point with band energies, 4 runs (14 atoms): from 18 s (12 k-points, bands at 4 k-points) to 68 s (36 k-points, bands at 7 k-points) on 16 vCPUs, summing to 2.5 min.", "HSE06 single point (14 atoms, 48 k-points): 24 s on 32 vCPUs (AMD EPYC).", "HSE06 single point, 2 runs (14 atoms): 16 s (12 k-points) and 47 s (36 k-points) on 16 vCPUs.", "HSE06+SOC single point with band energies, 2 runs (14 atoms, 36 k-points): 4.2 min (bands at 3 k-points) and 4.2 min (bands at 7 k-points) on 32 vCPUs (Intel Xeon).", "Together these used 6.2 vCPU-hours."]}}